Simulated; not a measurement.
{"material": "Bi(0001) on WO₃(−101) (monoclinic tungsten trioxide structure)", "family": "metal films on oxides and halides", "design": {"metal": "Bi(0001)", "substrate": "WO3(-101)"}, "interface": "Bi(0001) on WO₃(−101) (monoclinic tungsten trioxide structure)", "metal_structure": "α-arsenic", "model": "A clean film on a clean face, at 0 K. It is strained to a common cell with at least six of its atoms to a layer, and never to a smaller one or a multiple of that, even where the two lattices match, so it usually meets the face at many different sites. The work of adhesion is the work to part them, or twice the metal's surface energy if that is less. The contact angle follows from it by the Young–Dupré equation.", "method": "r²SCAN+rVV10 with PAW at 450 eV, in the DFT code. The learned potential PET-MAD searched for the face's reconstruction and the film's placing, and DFT relaxed the lowest that it found, with the ceramic's lower half held and the film's outer layers rigid. There is no dipole correction. Each material's crystal and surface energy, and an insulator's band edges, were calculated once beforehand, and aren't among this design's timed runs.", "check_against_measurements": {"summary": "The work of adhesion was compared with published wetting, mostly read at second hand (Harding 1970, Ogino 1973, Li 1992, Gladkikh 2015, and others). Nearly all is of liquid drops, whose works were divided by 0.78, the median ratio of the liquids' measured tensions to the calculated surface energies. On 46 pairs, changes were 0.73 J/m² off, against 0.84 for predicting none, but changes of substrate alone were no better than predicting none, and Fe, Co and Ni on silica came out about 1 J/m² too low. So the least change is supported only for a change of metal. A single contact angle, fitted to all pairs, does better, at 0.60. Pairs that reacted in the laboratory were left out, though some are allowed here, such as Ti on MgO. The angle was not scored, and the height and the barrier are unchecked. Three pairs that were found later, on Y₂O₃ and BaTiO₃, were missed by 0.4 to 0.6 J/m², and leave those figures nearly as they are. Only 16 of the listed crystals were compared, so the rest are unchecked, as are films of Sb, Bi and compounds.", "properties": {"work of adhesion": {"bar": "missed, with an error in a change of 0.73 J/m² where at most 0.45 was allowed, and 73% of signs right where 80% were needed", "least_change_taken_as_resolved": "0.8 J/m²"}}, "failed": {"a work of adhesion's change between two substrates": "an error in a change of 0.68 J/m², against a bar of 0.45 and 0.60 for predicting no change"}}, "known_limit": "The work to part is the strained film's, while the metal's surface energy is the unstrained one. The contact angle, the cap on the work of adhesion and any interface energy therefore mix the two, and may be biased where the strain changes the film's area by over 5%, as it does in this cell. The size of that bias wasn't calculated.", "warnings": ["To fit the cell, the film is strained by over 7% in one direction, far more than a thick film would hold. The work to part is that strained film's, while the metal's surface energy, which sets the contact angle and caps the work of adhesion, is the unstrained one.", "A barrier below about 1 eV may be no barrier at all, since r²SCAN's Fermi level stops near its own conduction edge, which lies up to 0.8 eV below HSE06's.", "There is no Hubbard U, and no spin unless the metal is a magnet, so electrons that pass to the oxide's cations are poorly described.", "There is no spin–orbit coupling, which weakens the bonds of metallic bismuth, and lowers the conduction edge of a compound of lead or bismuth."], "work_of_adhesion_J_per_m2": 0.41, "work_to_part_J_per_m2": 0.41, "work_to_part_before_sides_relax_J_per_m2": 0.61, "work_to_part_by_PET_MAD_J_per_m2": 0.44, "given_back_as_sides_relax_J_per_m2": {"film": 0.03, "ceramic": 0.17}, "contact_angle_degrees": 72, "metal_surface_energy_J_per_m2": 0.31, "ceramic_surface_energy_mean_of_both_faces_J_per_m2": 0.78, "first_layer_above_highest_ceramic_atom_angstrom": 1.74, "first_layer_to_nearest_ceramic_atom": {"Bi–W": {"least_angstrom": 3.98, "mean_angstrom": 4.2, "film_atoms": 6, "film_atoms_near_the_least": 4, "near_means_within_angstrom": 0.35}, "Bi–O": {"least_angstrom": 2.34, "mean_angstrom": 2.89, "film_atoms": 6, "film_atoms_near_the_least": 1, "near_means_within_angstrom": 0.35}}, "in_the_top_angstrom_of_a_cell_of_the_bare_face": "2 O", "area_angstrom2": 113.3, "film_principal_strains": [0.0961, -0.0269], "angle_as_laid_between_film_shortest_in_plane_bond_and_face_shortest_repeat_degrees": 0.0, "k_mesh": [3, 2, 1], "electron_barrier_with_HSE06_edges_eV": 0.12, "ceramic_HSE06_gap_on_its_mesh_eV": 3.1, "barrier_range_over_the_middle_atoms_eV": 0.42, "barrier_definition": "The bulk's HSE06 conduction edge, lined up on the electrostatic potential at the slab's middle atoms, less the slab's r²SCAN+rVV10 Fermi level. The range is the span of those atoms' line-ups. That span is between single sites of a thin, relaxed slab, and isn't the mean's error. In 173 test designs the innermost atoms alone moved the mean by at most about 0.25 eV.", "bulk_HSE06_and_r2SCAN_edges_seconds_on_16_CPUs": 1172, "crystals": ["WO₃ is indexed in P21/c, with a = 7.277 Å, b = 7.432 Å, c = 10.402 Å, β = 132.9°, as DFT relaxed it. It started from the Crystallography Open Database's entry 2106382, which PET-MAD relaxed first.", "Bi is indexed in R-3m, with a = 4.521 Å, c = 12.034 Å, as DFT relaxed it. It started from the Crystallography Open Database's entry 9009658, which PET-MAD relaxed first."], "structure_relaxed_by_PET_MAD": {"cell_angstrom": [[-7.619, 0.0, 0.0], [0.0, -14.865, 0.0], [0.0, 0.0, 38.63]], "elements": ["W", "W", "W", "W", "O", "O", "O", "O", "O", "O", "O", "O", "O", "O", "O", "O", "O", "O", "O", "O", "O", "O", "O", "O", "O", "O", "O", "O", "W", "W", "W", "W", "W", "W", "W", "W", "O", "O", "O", "O", "O", "O", "O", "O", "O", "O", "O", "O", "O", "O", "O", "O", "O", "O", "O", "O", "O", "O", "O", "O", "W", "W", "W", "W", "W", "W", "W", "W", "O", "O", "O", "O", "O", "O", "O", "O", "O", "O", "O", "O", "O", "O", "O", "O", "O", "O", "O", "O", "O", "O", "O", "O", "W", "W", "W", "W", "W", "W", "W", "W", "O", "O", "O", "O", "O", "O", "O", "O", "O", "O", "O", "O", "O", "O", "O", "O", "O", "O", "O", "O", "O", "O", "O", "O", "W", "W", "W", "W", "Bi", "Bi", "Bi", "Bi", "Bi", "Bi", "Bi", "Bi", "Bi", "Bi", "Bi", "Bi", "Bi", "Bi", "Bi", "Bi", "Bi", "Bi", "Bi", "Bi", "Bi", "Bi", "Bi", "Bi", "Bi", "Bi", "Bi", "Bi", "Bi", "Bi", "Bi", "Bi", "Bi", "Bi", "Bi", "Bi"], "positions_angstrom": [[-3.199, -3.649, 7.18], [-3.199, -11.082, 7.18], [-3.421, -7.345, 7.182], [-3.421, -14.777, 7.182], [-3.081, -1.817, 7.352], [-3.081, -9.25, 7.352], [-3.549, -14.763, 5.5], [-3.549, -7.33, 5.5], [-3.116, -3.789, 5.501], [-3.116, -11.221, 5.501], [-3.531, -5.536, 7.521], [-3.531, -12.969, 7.521], [-4.948, -3.485, 8.006], [-4.948, -10.917, 8.006], [-5.064, -0.242, 8.013], [-5.064, -7.674, 8.013], [-1.636, -7.248, 7.977], [-1.636, -14.681, 7.977], [-1.534, -3.916, 8.002], [-1.534, -11.349, 8.002], [-1.716, -1.934, 9.701], [-1.716, -9.367, 9.701], [-7.039, -3.47, 9.605], [-7.039, -10.902, 9.605], [-7.199, -7.811, 9.626], [-7.199, -0.379, 9.626], [-5.478, -5.643, 9.605], [-5.478, -13.075, 9.605], [-1.616, -0.148, 9.821], [-1.616, -7.58, 9.821], [-5.035, -3.921, 9.832], [-5.035, -11.353, 9.832], [-5.47, -0.205, 9.907], [-5.47, -7.637, 9.907], [-1.115, -3.848, 9.886], [-1.115, -11.28, 9.886], [-4.997, -1.916, 10.19], [-4.997, -9.348, 10.19], [-3.28, -4.053, 10.058], [-3.28, -11.485, 10.058], [-3.351, -14.673, 10.033], [-3.351, -7.24, 10.033], [-1.067, -5.637, 10.076], [-1.067, -13.069, 10.076], [-1.172, -0.272, 11.707], [-1.172, -7.705, 11.707], [-1.157, -3.454, 11.703], [-1.157, -10.886, 11.703], [-5.533, -3.999, 11.713], [-5.533, -11.431, 11.713], [-5.512, -7.156, 11.705], [-5.512, -14.588, 11.705], [-5.001, -1.792, 13.18], [-5.001, -9.225, 13.18], [-3.254, -7.055, 13.228], [-3.254, -14.488, 13.228], [-3.35, -3.924, 13.229], [-3.35, -11.356, 13.229], [-1.046, -5.502, 13.272], [-1.046, -12.934, 13.272], [-5.446, -3.503, 13.497], [-5.446, -10.935, 13.497], [-1.131, -7.273, 13.502], [-1.131, -14.705, 13.502], [-1.663, -3.557, 13.569], [-1.663, -10.989, 13.569], [-4.968, -7.219, 13.574], [-4.968, -14.651, 13.574], [-1.737, -1.788, 13.806], [-1.736, -9.221, 13.81], [-7.064, -0.192, 13.857], [-7.065, -7.626, 13.856], [-7.158, -3.352, 13.854], [-7.155, -10.787, 13.864], [-5.4, -5.508, 13.888], [-5.4, -12.941, 13.891], [-4.877, -3.433, 15.41], [-4.842, -10.86, 15.389], [-4.882, -0.262, 15.407], [-4.885, -7.689, 15.409], [-1.668, -7.16, 15.41], [-1.669, -14.599, 15.41], [-1.622, -3.968, 15.421], [-1.634, -11.411, 15.412], [-1.609, -1.89, 17.088], [-1.603, -9.324, 17.066], [-7.052, -3.56, 17.028], [-7.04, -10.999, 16.985], [-7.132, -7.656, 17.008], [-7.131, -0.222, 17.005], [-5.316, -5.596, 16.983], [-5.308, -13.024, 16.956], [-1.638, -0.076, 17.196], [-1.636, -7.51, 17.193], [-4.946, -3.826, 17.187], [-4.928, -11.256, 17.155], [-5.373, -0.125, 17.215], [-5.374, -7.56, 17.226], [-1.176, -3.818, 17.239], [-1.161, -11.25, 17.216], [-5.036, -1.877, 17.547], [-5.037, -9.325, 17.537], [-3.221, -3.941, 17.549], [-3.213, -11.375, 17.547], [-3.346, -14.693, 17.559], [-3.344, -7.273, 17.558], [-1.147, -5.619, 17.483], [-1.141, -13.047, 17.472], [-1.153, -0.201, 19.155], [-1.156, -7.653, 19.159], [-1.045, -3.504, 19.177], [-1.02, -10.915, 19.142], [-5.45, -3.976, 19.144], [-5.462, -11.442, 19.117], [-5.552, -7.152, 19.125], [-5.562, -14.543, 19.12], [-6.787, -1.789, 19.832], [-6.777, -9.26, 19.781], [-7.256, -7.624, 21.742], [-7.245, -0.051, 21.759], [-6.905, -3.571, 21.786], [-6.855, -11.025, 21.788], [-7.365, -5.53, 20.092], [-7.42, -12.935, 20.048], [-7.0, -3.6, 20.032], [-6.984, -11.045, 19.999], [-7.197, -7.349, 20.014], [-7.191, -14.76, 20.007], [-9.676, -13.696, 23.518], [-5.888, -16.296, 23.409], [-9.724, -18.576, 23.46], [-5.865, -20.864, 23.408], [-9.683, -23.405, 23.48], [-5.919, -11.091, 23.828], [-4.682, -13.894, 24.978], [-8.461, -16.188, 24.993], [-4.611, -18.606, 25.126], [-8.446, -20.962, 24.975], [-4.667, -23.211, 25.001], [-8.692, -11.094, 25.083], [-3.784, -11.094, 27.506], [-7.594, -13.571, 27.506], [-3.784, -16.049, 27.506], [-7.594, -18.526, 27.506], [-3.784, -21.004, 27.506], [-7.594, -23.481, 27.506], [-10.134, -13.571, 29.118], [-6.324, -16.049, 29.118], [-10.134, -18.526, 29.118], [-6.324, -21.004, 29.118], [-10.134, -23.481, 29.118], [-6.324, -11.094, 29.118], [-5.054, -13.571, 31.517], [-8.864, -16.049, 31.517], [-5.054, -18.526, 31.517], [-8.864, -21.004, 31.517], [-5.054, -23.481, 31.517], [-8.864, -11.094, 31.517], [-3.784, -11.094, 33.13], [-7.594, -13.571, 33.13], [-3.784, -16.049, 33.13], [-7.594, -18.526, 33.13], [-3.784, -21.004, 33.13], [-7.594, -23.481, 33.13]]}, "structure_relaxed_by_DFT": {"cell_angstrom": [[-7.619, 0.0, 0.0], [0.0, -14.865, 0.0], [0.0, 0.0, 38.63]], "elements": ["W", "W", "W", "W", "O", "O", "O", "O", "O", "O", "O", "O", "O", "O", "O", "O", "O", "O", "O", "O", "O", "O", "O", "O", "O", "O", "O", "O", "W", "W", "W", "W", "W", "W", "W", "W", "O", "O", "O", "O", "O", "O", "O", "O", "O", "O", "O", "O", "O", "O", "O", "O", "O", "O", "O", "O", "O", "O", "O", "O", "W", "W", "W", "W", "W", "W", "W", "W", "O", "O", "O", "O", "O", "O", "O", "O", "O", "O", "O", "O", "O", "O", "O", "O", "O", "O", "O", "O", "O", "O", "O", "O", "W", "W", "W", "W", "W", "W", "W", "W", "O", "O", "O", "O", "O", "O", "O", "O", "O", "O", "O", "O", "O", "O", "O", "O", "O", "O", "O", "O", "O", "O", "O", "O", "W", "W", "W", "W", "Bi", "Bi", "Bi", "Bi", "Bi", "Bi", "Bi", "Bi", "Bi", "Bi", "Bi", "Bi", "Bi", "Bi", "Bi", "Bi", "Bi", "Bi", "Bi", "Bi", "Bi", "Bi", "Bi", "Bi", "Bi", "Bi", "Bi", "Bi", "Bi", "Bi", "Bi", "Bi", "Bi", "Bi", "Bi", "Bi"], "positions_angstrom": [[-3.199, -3.649, 7.18], [-3.199, -11.082, 7.18], [-3.421, -7.345, 7.182], [-3.421, -14.777, 7.182], [-3.081, -1.817, 7.352], [-3.081, -9.25, 7.352], [-3.549, -14.763, 5.5], [-3.549, -7.33, 5.5], [-3.116, -3.789, 5.501], [-3.116, -11.221, 5.501], [-3.531, -5.536, 7.521], [-3.531, -12.969, 7.521], [-4.948, -3.485, 8.006], [-4.948, -10.917, 8.006], [-5.064, -0.242, 8.013], [-5.064, -7.674, 8.013], [-1.636, -7.248, 7.977], [-1.636, -14.681, 7.977], [-1.534, -3.916, 8.002], [-1.534, -11.349, 8.002], [-1.716, -1.934, 9.701], [-1.716, -9.367, 9.701], [-7.039, -3.47, 9.605], [-7.039, -10.902, 9.605], [-7.199, -7.811, 9.626], [-7.199, -0.379, 9.626], [-5.478, -5.643, 9.605], [-5.478, -13.075, 9.605], [-1.616, -0.148, 9.821], [-1.616, -7.58, 9.821], [-5.035, -3.921, 9.832], [-5.035, -11.353, 9.832], [-5.47, -0.205, 9.907], [-5.47, -7.637, 9.907], [-1.115, -3.848, 9.886], [-1.115, -11.28, 9.886], [-4.997, -1.916, 10.19], [-4.997, -9.348, 10.19], [-3.28, -4.053, 10.058], [-3.28, -11.485, 10.058], [-3.351, -14.673, 10.033], [-3.351, -7.24, 10.033], [-1.067, -5.637, 10.076], [-1.067, -13.069, 10.076], [-1.172, -0.272, 11.707], [-1.172, -7.705, 11.707], [-1.157, -3.454, 11.703], [-1.157, -10.886, 11.703], [-5.533, -3.999, 11.713], [-5.533, -11.431, 11.713], [-5.512, -7.156, 11.705], [-5.512, -14.588, 11.705], [-5.001, -1.792, 13.18], [-5.001, -9.225, 13.18], [-3.254, -7.055, 13.228], [-3.254, -14.488, 13.228], [-3.35, -3.924, 13.229], [-3.35, -11.356, 13.229], [-1.046, -5.502, 13.272], [-1.046, -12.934, 13.272], [-5.446, -3.503, 13.497], [-5.446, -10.935, 13.497], [-1.131, -7.273, 13.502], [-1.131, -14.705, 13.502], [-1.663, -3.557, 13.569], [-1.663, -10.989, 13.569], [-4.968, -7.219, 13.574], [-4.968, -14.651, 13.574], [-1.744, -1.78, 13.779], [-1.744, -9.212, 13.783], [-7.058, -0.204, 13.831], [-7.059, -7.637, 13.833], [-7.165, -3.342, 13.831], [-7.165, -10.774, 13.833], [-5.412, -5.501, 13.868], [-5.412, -12.933, 13.87], [-4.906, -3.431, 15.388], [-4.901, -10.858, 15.378], [-4.89, -0.251, 15.384], [-4.884, -7.679, 15.384], [-1.648, -7.151, 15.383], [-1.647, -14.595, 15.382], [-1.634, -3.958, 15.395], [-1.633, -11.393, 15.391], [-1.678, -1.871, 17.049], [-1.672, -9.3, 17.032], [-7.075, -3.496, 17.056], [-7.07, -10.94, 17.079], [-7.138, -7.672, 17.046], [-7.143, -0.239, 17.06], [-5.379, -5.578, 16.95], [-5.376, -13.01, 16.934], [-1.667, -0.03, 17.204], [-1.662, -7.461, 17.202], [-4.953, -3.798, 17.198], [-4.947, -11.232, 17.183], [-5.379, -0.089, 17.226], [-5.377, -7.521, 17.226], [-1.202, -3.763, 17.238], [-1.208, -11.196, 17.232], [-4.994, -1.869, 17.502], [-4.986, -9.303, 17.489], [-3.23, -3.979, 17.535], [-3.226, -11.413, 17.523], [-3.376, -14.616, 17.531], [-3.37, -7.184, 17.533], [-1.137, -5.595, 17.429], [-1.152, -13.026, 17.414], [-1.226, -0.189, 19.122], [-1.22, -7.633, 19.122], [-1.118, -3.504, 19.162], [-1.143, -10.922, 19.146], [-5.435, -3.949, 19.119], [-5.407, -11.389, 19.106], [-5.502, -7.174, 19.124], [-5.498, -14.594, 19.121], [-6.854, -1.807, 19.756], [-6.849, -9.271, 19.634], [-7.263, -7.621, 21.649], [-7.289, 0.052, 21.652], [-6.951, -3.621, 21.715], [-6.947, -11.059, 21.662], [-7.366, -5.548, 19.926], [-7.377, -12.946, 19.781], [-7.042, -3.652, 19.976], [-7.037, -11.084, 19.901], [-7.197, -7.399, 19.93], [-7.199, -14.801, 19.919], [-9.646, -13.666, 23.43], [-5.836, -16.283, 23.404], [-9.729, -18.552, 23.37], [-5.842, -20.831, 23.388], [-9.662, -23.424, 23.408], [-5.886, -11.094, 23.749], [-4.641, -13.857, 24.96], [-8.458, -16.172, 24.956], [-4.612, -18.57, 25.101], [-8.461, -20.942, 24.941], [-4.644, -23.222, 24.969], [-8.641, -11.102, 25.038], [-3.698, -11.096, 27.372], [-7.508, -13.574, 27.372], [-3.698, -16.051, 27.372], [-7.508, -18.529, 27.372], [-3.698, -21.006, 27.372], [-7.508, -23.484, 27.372], [-10.048, -13.574, 28.985], [-6.238, -16.051, 28.985], [-10.048, -18.529, 28.985], [-6.238, -21.006, 28.985], [-10.048, -23.484, 28.985], [-6.238, -11.096, 28.985], [-4.968, -13.574, 31.383], [-8.778, -16.051, 31.383], [-4.968, -18.529, 31.383], [-8.778, -21.006, 31.383], [-4.968, -23.484, 31.383], [-8.778, -11.096, 31.383], [-3.698, -11.096, 32.996], [-7.508, -13.574, 32.996], [-3.698, -16.051, 32.996], [-7.508, -18.529, 32.996], [-3.698, -21.006, 32.996], [-7.508, -23.484, 32.996]]}, "run_times": ["search of a film's placings with PET-MAD (164 atoms): 151 s on 16 vCPUs (AMD EPYC).", "r²SCAN+rVV10 relaxation of a slab, 5 runs (36 to 164 atoms): 32 to 1,233 s each on 16 vCPUs (AMD EPYC, Intel Xeon).", "r²SCAN+rVV10 levels of a slab (164 atoms): 110 s on 16 vCPUs (AMD EPYC)."]}